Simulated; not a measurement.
{"formula": "Ga2O3", "crystal": "α-Ga2O3", "space_group": "R-3c", "property": "how much a point defect lowers the lattice thermal conductivity", "of": {"defect": "P on Ga's site", "site": "12c (0, 0, 0.1448)", "charge": 0, "unpaired_electrons": 0, "guest's_distance_from_that_site_in_r²SCAN_Å": 0.3, "masses_amu": {"P": 31.0, "Ga": 69.7}, "1e20_per_cm3_as_percent_of_the_atoms": 0.097}, "series": ["Defects on Ga's site in α-Ga2O3, at a charge of 0, as scatterers of heat", "P on Ga's site in α-Ga2O3, at each charge, as a scatterer of heat", "P on Ga's site in different crystals, at a charge of 0, as a scatterer of heat"], "method": {"programs": "VASP 6.6.1 for the forces, phono3py 4.13 for three-phonon scattering and the Boltzmann equation, FourPhonon 1.3 for four-phonon scattering, and our own scripts for the sum over the three lowest branches, isotope scattering (by Tamura's formula), relaxations, force constants and T-matrix", "steps": ["The defect's spin and starting structure were taken from a separate search of ours in VASP, among several structures.", "It was relaxed in r²SCAN in supercells of 80 and 160 sites, and from r²SCAN's structure in HSE06 and in PBEsol in 80, each at that method's own lattice constants. Its distances and stretching constants are given for the large supercell in r²SCAN, and for the small one in the other two.", "In each of those, force constants were calculated for the guest and its first neighbours, and for any far-moved or spin-bearing atoms and their neighbours, by moves of ±0.02 Å, with symmetry used for equivalent atoms. In r²SCAN's small supercell that was done for the nearest 11 atoms, out to about the second neighbours, and every method takes the outer ones' part from there. HSE06 and PBEsol take the change from the small supercell to the large one from r²SCAN. Further out, to about 8 Å, the change in the force constants comes from the defect's strain and the pure crystal's third-order constants.", "Each phonon's rate of scattering is the T-matrix's, which holds to all orders for one defect in an endless crystal (after Mingo and others, 2010). It's averaged over the defect's orientations, multiplied by the concentration, and added to the phonon's other rates. A rate that is given for a frequency is a weighted mean over the phonons within about 12% of it, each scaled to it as the fourth power (or within about 20% and as the square, for the pure crystal's). So near a sharp resonance it can be far from the rate at that very frequency. Mass and bonds interfere, so their separate parts don't add up to the whole. A resonance here is a frequency at which one scattering channel's phase shift rises through an odd multiple of π/2, where that channel scatters as strongly as it can. It may be sharp or very broad, and is counted only if the shift goes on by at least 0.1π before it falls back. The shifts are found with the crystal's spectrum smoothed over about 0.2% of its highest frequency, so a resonance that needs a sharper feature of that spectrum, such as a flat band's edge, isn't counted. In 200 tests on coarser grids of frequencies and wavevectors, 96% gave the same result within 3%. In the others the lowest resonance moved by up to 60%, or was found on only one grid.", "The pure crystal was relaxed in each method, at 0 K and with no thermal expansion. HSE06's was relaxed in r²SCAN with the hybrid's change in the forces and stress added, as found in a supercell of 80 atoms.", "Its harmonic force constants come from moving each atom by ±0.02 Å, in r²SCAN in a supercell of 160 atoms. HSE06's and PBEsol's are those, plus the method's own difference from r²SCAN in 80 atoms. Each supercell has one k-point, away from Γ, and a cutoff of 420 eV. The dipoles' long-range part has VASP's Born charges in PBEsol, and the electronic permittivity in r²SCAN from our DFT code. It's multiplied by 1.05 in HSE06 and 0.90 in PBEsol, as fitted to their distant force constants.", "Its third- and fourth-order constants were fitted to the forces in small, randomly shaken supercells, in r²SCAN and in PBEsol. HSE06 has no fit of its own. It takes r²SCAN's, with the third order multiplied by 0.96, the ratio of the two methods' cubic forces in one shaken supercell.", "The conductivity is the lattice's alone, with three-phonon, four-phonon and natural isotope scattering, and is a mean over directions unless one is named. Relaxation times were summed over a mesh of 2,535 wavevectors, except in the three lowest branches, which our own script summed over 6,000 distinct ones that crowd towards Γ. There the three- and four-phonon rates are interpolated, with the three-phonon ones near Γ calculated on meshes two and four times as fine. For longer waves than were calculated, both are taken to fall as the square of the frequency. What the full solution of the Boltzmann equation adds to the relaxation times' result was taken from a mesh of 441 wavevectors, and the tunnelling between branches was added."], "known_error": "This method missed our pass mark against measurements at 300 K. For 11 impurities that give few free carriers, r²SCAN's added thermal resistivity is typically off by a factor of 1.6, either way, where the mark was 1.5. The worst three are off by 2.5 to 3, and the conductivity itself typically by 22%. Of 21 pairs of their samples that differ clearly, 15 are in the right order. A twelfth impurity gave no result. No oxide is in that check. The change in the force constants is cut off beyond the nearest atoms, in every method alike. Against r²SCAN's own forces for a frozen sound wave, on ten dopants, that put the bonds' part of the scattering off by about 10% in the middle of the acoustic band, and by a typical factor of 1.5 (2.7 at worst) at the lowest frequencies tested, either way. Against published calculations of 12 defects, r²SCAN's added resistivity is within 40% for nine. For three shallow dopants it's about two to four times smaller than theirs, which we haven't explained."}, "results": {"r²SCAN": {"mean_conductivity_at_300_K_W_per_m_K": {"pure": 16.2, "1e17 per cm³": 16.2, "1e18 per cm³": 16.2, "1e19 per cm³": 15.9, "1e20 per cm³": 14.1, "1e21 per cm³": 8.85}, "defects_per_cm3_that_lower_it_by": {"a tenth": 7.3e+19, "half": "over 1e21"}, "with_1e20_defects_per_cm3": {"fall_at_300_K_percent": 13, "added_thermal_resistivity_at_300_K_m_K_per_kW": 9.0, "conductivity_at_300_K_with_part_of_the_scattering_W_per_m_K": {"the change of mass alone": 15.9, "the change of the bonds alone": 14.0}, "other_conductivities_W_per_m_K": {"across c, at 300 K": {"pure": 16.4, "with_defects": 14.5}, "along c, at 300 K": {"pure": 15.7, "with_defects": 13.4}, "at 200 K": {"pure": 28.0, "with_defects": 22.4}, "at 400 K": {"pure": 11.6, "with_defects": 10.5}, "at 600 K": {"pure": 7.45, "with_defects": 7.04}, "with boundaries that limit free paths to 20 nm, at 300 K": {"pure": 5.98, "with_defects": 5.36}, "with boundaries that limit free paths to 100 nm, at 300 K": {"pure": 9.24, "with_defects": 7.99}, "with boundaries that limit free paths to 1000 nm, at 300 K": {"pure": 13.1, "with_defects": 11.2}}, "below_which_half_of_the_heat_is_carried_by_relaxation_times_at_300_K": {"frequency_THz": {"pure": 2.6}, "free_path_nm": {"pure": 65}}, "mean_scattering_rates_of_phonons_at_300_K_per_ns": {"1.5 THz": {"by_the_defects": 1.4, "by_their_mass_alone": 0.071, "by_their_bonds_alone": 1.4, "in_the_pure_crystal": 40}, "2 THz": {"by_the_defects": 4.8, "by_their_mass_alone": 0.23, "by_their_bonds_alone": 5.0, "in_the_pure_crystal": 70}, "3 THz": {"by_the_defects": 50, "by_their_mass_alone": 1.3, "by_their_bonds_alone": 59, "in_the_pure_crystal": 180}, "4 THz": {"by_the_defects": 100, "by_their_mass_alone": 6.9, "by_their_bonds_alone": 100, "in_the_pure_crystal": 370}, "6 THz": {"by_the_defects": 100, "by_their_mass_alone": 29, "by_their_bonds_alone": 100, "in_the_pure_crystal": 420}, "8 THz": {"by_the_defects": 130, "by_their_mass_alone": 40, "by_their_bonds_alone": 120, "in_the_pure_crystal": 850}}}, "lowest_resonance": {"frequency_THz": 4.1}, "the_guest's_neighbours": [{"to": "3 O", "distance_Å": 1.69, "stretching_constant_eV_per_Å2": 9.3}, {"to": "3 O", "distance_Å": 2.54, "stretching_constant_eV_per_Å2": 1.2}], "Ga's_neighbours_in_the_pure_crystal": [{"to": "3 O", "distance_Å": 1.93, "stretching_constant_eV_per_Å2": 6.8}, {"to": "3 O", "distance_Å": 2.07, "stretching_constant_eV_per_Å2": 1.5}], "principal_stiffnesses_against_moving_that_atom_alone_eV_per_Å2": {"P": [24.2, 24.3, 24.3], "Ga in the pure crystal": [15.2, 19.5, 19.5]}}, "HSE06": {"mean_conductivity_at_300_K_W_per_m_K": {"pure": 14.6, "1e17 per cm³": 14.6, "1e18 per cm³": 14.5, "1e19 per cm³": 14.3, "1e20 per cm³": 12.7, "1e21 per cm³": 7.96}, "defects_per_cm3_that_lower_it_by": {"a tenth": 7.2e+19, "half": "over 1e21"}, "with_1e20_defects_per_cm3": {"fall_at_300_K_percent": 13, "added_thermal_resistivity_at_300_K_m_K_per_kW": 10, "conductivity_at_300_K_with_part_of_the_scattering_W_per_m_K": {"the change of mass alone": 14.3, "the change of the bonds alone": 12.6}, "other_conductivities_W_per_m_K": {"across c, at 300 K": {"pure": 14.7, "with_defects": 13.0}, "along c, at 300 K": {"pure": 14.4, "with_defects": 12.2}, "at 200 K": {"pure": 24.8, "with_defects": 19.8}, "at 400 K": {"pure": 10.4, "with_defects": 9.49}, "at 600 K": {"pure": 6.83, "with_defects": 6.45}, "with boundaries that limit free paths to 20 nm, at 300 K": {"pure": 5.68, "with_defects": 5.11}, "with boundaries that limit free paths to 100 nm, at 300 K": {"pure": 8.57, "with_defects": 7.43}, "with boundaries that limit free paths to 1000 nm, at 300 K": {"pure": 11.9, "with_defects": 10.2}}, "below_which_half_of_the_heat_is_carried_by_relaxation_times_at_300_K": {"frequency_THz": {"pure": 2.6}, "free_path_nm": {"pure": 58}}, "mean_scattering_rates_of_phonons_at_300_K_per_ns": {"1.5 THz": {"by_the_defects": 1.7, "by_their_mass_alone": 0.074, "by_their_bonds_alone": 1.8, "in_the_pure_crystal": 47}, "2 THz": {"by_the_defects": 6.3, "by_their_mass_alone": 0.24, "by_their_bonds_alone": 6.6, "in_the_pure_crystal": 82}, "3 THz": {"by_the_defects": 68, "by_their_mass_alone": 1.4, "by_their_bonds_alone": 78, "in_the_pure_crystal": 220}, "4 THz": {"by_the_defects": 100, "by_their_mass_alone": 7.1, "by_their_bonds_alone": 110, "in_the_pure_crystal": 420}, "6 THz": {"by_the_defects": 110, "by_their_mass_alone": 29, "by_their_bonds_alone": 110, "in_the_pure_crystal": 470}, "8 THz": {"by_the_defects": 140, "by_their_mass_alone": 38, "by_their_bonds_alone": 130, "in_the_pure_crystal": 980}}}, "lowest_resonance": {"frequency_THz": 4.0}, "the_guest's_neighbours": [{"to": "3 O", "distance_Å": 1.68, "stretching_constant_eV_per_Å2": 11.0}, {"to": "3 O", "distance_Å": 2.55, "stretching_constant_eV_per_Å2": 1.0}], "Ga's_neighbours_in_the_pure_crystal": [{"to": "3 O", "distance_Å": 1.92, "stretching_constant_eV_per_Å2": 6.3}, {"to": "3 O", "distance_Å": 2.08, "stretching_constant_eV_per_Å2": 1.1}], "principal_stiffnesses_against_moving_that_atom_alone_eV_per_Å2": {"P": [26.7, 26.7, 26.7], "Ga in the pure crystal": [14.7, 19.1, 19.1]}}, "PBEsol": {"mean_conductivity_at_300_K_W_per_m_K": {"pure": 15.1, "1e17 per cm³": 15.1, "1e18 per cm³": 15.1, "1e19 per cm³": 14.9, "1e20 per cm³": 13.3, "1e21 per cm³": 8.49}, "defects_per_cm3_that_lower_it_by": {"a tenth": 7.9e+19, "half": "over 1e21"}, "with_1e20_defects_per_cm3": {"fall_at_300_K_percent": 12, "added_thermal_resistivity_at_300_K_m_K_per_kW": 9.0, "conductivity_at_300_K_with_part_of_the_scattering_W_per_m_K": {"the change of mass alone": 14.8, "the change of the bonds alone": 13.2}, "other_conductivities_W_per_m_K": {"across c, at 300 K": {"pure": 15.4, "with_defects": 13.7}, "along c, at 300 K": {"pure": 14.4, "with_defects": 12.4}, "at 200 K": {"pure": 26.0, "with_defects": 21.1}, "at 400 K": {"pure": 10.8, "with_defects": 9.85}, "at 600 K": {"pure": 6.99, "with_defects": 6.63}, "with boundaries that limit free paths to 20 nm, at 300 K": {"pure": 5.72, "with_defects": 5.17}, "with boundaries that limit free paths to 100 nm, at 300 K": {"pure": 8.75, "with_defects": 7.65}, "with boundaries that limit free paths to 1000 nm, at 300 K": {"pure": 12.3, "with_defects": 10.7}}, "below_which_half_of_the_heat_is_carried_by_relaxation_times_at_300_K": {"frequency_THz": {"pure": 2.5}, "free_path_nm": {"pure": 62}}, "mean_scattering_rates_of_phonons_at_300_K_per_ns": {"1.5 THz": {"by_the_defects": 1.4, "by_their_mass_alone": 0.082, "by_their_bonds_alone": 1.5, "in_the_pure_crystal": 43}, "2 THz": {"by_the_defects": 5.2, "by_their_mass_alone": 0.27, "by_their_bonds_alone": 5.6, "in_the_pure_crystal": 75}, "3 THz": {"by_the_defects": 63, "by_their_mass_alone": 1.6, "by_their_bonds_alone": 75, "in_the_pure_crystal": 200}, "4 THz": {"by_the_defects": 85, "by_their_mass_alone": 8.4, "by_their_bonds_alone": 84, "in_the_pure_crystal": 380}, "6 THz": {"by_the_defects": 93, "by_their_mass_alone": 29, "by_their_bonds_alone": 94, "in_the_pure_crystal": 420}, "8 THz": {"by_the_defects": 110, "by_their_mass_alone": 36, "by_their_bonds_alone": 100, "in_the_pure_crystal": 940}}}, "lowest_resonance": {"frequency_THz": 3.9}, "the_guest's_neighbours": [{"to": "3 O", "distance_Å": 1.72, "stretching_constant_eV_per_Å2": 7.0}, {"to": "3 O", "distance_Å": 2.47, "stretching_constant_eV_per_Å2": 0.8}], "Ga's_neighbours_in_the_pure_crystal": [{"to": "3 O", "distance_Å": 1.93, "stretching_constant_eV_per_Å2": 6.1}, {"to": "3 O", "distance_Å": 2.08, "stretching_constant_eV_per_Å2": 1.3}], "principal_stiffnesses_against_moving_that_atom_alone_eV_per_Å2": {"P": [20.5, 21.5, 21.5], "Ga in the pure crystal": [13.8, 18.0, 18.0]}}}, "agreement": "At 300 K, 1e20 of these defects per cm³ lower the mean conductivity by 13% in r²SCAN, 13% in HSE06 and 12% in PBEsol. So the methods agree closely on the added resistivity, whose largest value is 1.12 times the smallest. Beside that of the Ga that it replaces, the guest's mean stiffness is 35% higher in r²SCAN, 51% higher in HSE06 and 28% higher in PBEsol. In every method the change of the bonds alone scatters more than that of mass. The lowest resonance is at 4.1 THz in r²SCAN, 4.0 THz in HSE06 and 3.9 THz in PBEsol.", "structure": {"host": {"cell_in_Å": {"r²SCAN": {"a": 4.996, "c": 13.465}, "HSE06": {"a": 4.986, "c": 13.454}, "PBEsol": {"a": 5.004, "c": 13.452}}, "sites_in_r²SCAN": [["Ga", "12c", 0.0, 0.0, 0.1448], ["O", "18e", 0.3033, 0.0, 0.25]], "starting_structure": "a measured one from the Crystallography Open Database"}, "the_guest's_place_in_r²SCAN_as_fractions_of_the_cell": [0.0, 0.0, 0.123], "nearby_atoms_in_r²SCAN_in_Å_from_the_guest_with_x_along_a_and_y_in_the_plane_of_a_and_b": [["P", 0.0, 0.0, 0.0], ["O", 0.84, 1.29, -0.68], ["O", -1.54, 0.08, -0.68], ["O", 0.7, -1.37, -0.68], ["O", 1.67, 0.05, 1.92], ["O", -0.79, -1.47, 1.92], ["O", -0.88, 1.42, 1.92], ["Ga", 0.0, 0.0, 2.98], ["Ga", -2.48, 1.49, 0.96], ["Ga", -0.05, -2.89, 0.96], ["Ga", 2.52, 1.4, 0.96], ["Ga", -2.5, -1.48, -1.42], ["Ga", -0.04, 2.9, -1.42], ["Ga", 2.53, -1.42, -1.42], ["O", -1.73, 2.73, -0.52], ["O", 3.23, 0.14, -0.52], ["O", -1.49, -2.86, -0.52]]}, "notes": {"on all the methods": ["These values are for this defect alone, spread at random, with no clusters or precipitates. The higher concentrations may be far more than the crystal can dissolve.", "Spin–orbit coupling is left out.", "In r²SCAN, the added resistivity at 1e20 per cm³ changes by 1.2% without the finest mesh of wavevectors, by relaxation times, and by 1% if the second neighbours' own force constants come from the strain alone.", "One of the pure crystal's shear moduli can be found from its long waves in two ways, which elasticity requires to agree. As speeds of sound, they differ by 13% in r²SCAN, probably from errors in the supercell's most distant force constants. ", "The pure crystal's own force constants and scattering rates were calculated once beforehand, in 842 core-hours, which the runs below leave out."]}, "run_times": ["r²SCAN relaxation in VASP (80 atoms): 1,305 s on 16 vCPUs (Intel Xeon).", "r²SCAN force constants in VASP, 2 runs (80 atoms): 1,021 to 2,945 s each on 16 vCPUs (AMD EPYC, Intel Xeon).", "the change in the force constants, and the supercell's stability, 4 runs: 2 s each on 4 vCPUs (AMD EPYC, Intel Xeon).", "r²SCAN relaxation in VASP (160 atoms): 1,681 s on 32 vCPUs (AMD EPYC).", "r²SCAN force constants in VASP, 3 runs (160 atoms): 2,424 to 3,647 s each on 32 vCPUs (AMD EPYC).", "the T-matrix, and the Boltzmann equation in phono3py, 3 runs: 187 to 290 s each on 16 vCPUs (AMD EPYC, Intel Xeon).", "the scattering's phase shifts, for any resonances, 3 runs: 51 to 65 s each on 16 vCPUs (AMD EPYC).", "HSE06 relaxation in VASP (80 atoms): 1,603 s on 32 vCPUs (AMD EPYC).", "HSE06 force constants in VASP, 3 runs (80 atoms): 2,012 to 2,150 s each on 32 vCPUs (AMD EPYC, Intel Xeon).", "PBEsol relaxation in VASP (80 atoms): 362 s on 16 vCPUs (Intel Xeon).", "PBEsol force constants in VASP (80 atoms): 1,165 s on 16 vCPUs (Intel Xeon)."]}